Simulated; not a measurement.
{"formula": "Cs3Ta2AsS11", "space_group": "P2_1/c", "property": "orbital make-up of the electronic states", "method": {"name": "r²SCAN+rVV10, with Löwdin's projections of the states", "program": "our DFT code", "known_error": "In our tests on 61 crystals, our DFT code and VASP agreed within 0.05 eV on a centre and 1 point on a share nine times in ten, but another choice of orbitals often changes a share by 10 to 60% of itself, and typically moves a centre by 0.1 eV, or by 0.3 for an early metal's d and 0.7 for a metal's p."}, "notes": ["Our DFT code projects the states on free atoms' orbitals, made orthogonal by Löwdin's method, and our own script averages over energy, so counts and shares are approximate.", "A shell's centre is the mean energy of the middle 80% of its filled states, over all its element's atoms, and its marks are the means around their 10% and 90% points. Its count includes its share of the bonds, so a formally empty shell has one too.", "Energies are from the valence-band top, and states are counted down to −17 eV. A shell may have gaps between its marks, so its centre is a mean and needn't be a level. Weight in a distant band can pull a mark far out, and the centre too.", "The shares of the highest filled and the lowest empty state are means over any states that are degenerate with them. Those within 0.3 eV can differ, since a flatter band nearby can outweigh that state.", "The rest of the states lies in shells that aren't named, such as most elements' outer s, or in no orbital, as between the atoms. Most metals' empty p shells aren't projected on, so their neighbours' counts and shares take in part of that weight.", "The empty d shell of Cs isn't projected on, so the other atoms' shares take in part of that weight.", "These states are calculated without spin–orbit coupling, which would split Cs 5p and Ta 5d.", "The remaining notes are on the crystal's structure and ground state.", "The gap in r²SCAN+rVV10 is typically 20 to 30% too narrow, by our tests."], "values": {"filled_shells": {"Cs 5p": {"electrons_per_atom": 6.0, "centre_eV": -7.67, "lower_mark_eV": -7.8, "upper_mark_eV": -7.3}, "Ta 5d": {"electrons_per_atom": 3.7, "centre_eV": null, "lower_mark_eV": null, "upper_mark_eV": -1.3}, "As 4s": {"electrons_per_atom": 1.7, "centre_eV": -10.54, "lower_mark_eV": -14.6, "upper_mark_eV": -2.9}, "As 4p": {"electrons_per_atom": 2.8, "centre_eV": null, "lower_mark_eV": null, "upper_mark_eV": -1.0}, "S 3p": {"electrons_per_atom": 4.5, "centre_eV": -2.58, "lower_mark_eV": -5.9, "upper_mark_eV": -0.5}}, "shares_within_0.3_eV_of_the_valence_band_top_percent": {"S 3p": 91, "As 4p": 2, "Ta 5d": 2, "As 4s": 1, "the rest": 3}, "shares_within_0.3_eV_of_the_conduction_band_bottom_percent": {"S 3p": 49, "Ta 5d": 21, "As 4p": 15, "the rest": 15}, "shares_of_the_highest_filled_state_percent": {"S 3p": 95, "Ta 5d": 1, "As 4s": 1, "the rest": 3}, "shares_of_the_lowest_empty_state_percent": {"S 3p": 51, "Ta 5d": 18, "As 4p": 16, "As 4s": 1, "the rest": 15}}, "structure": {"cell": {"a": 9.626, "b": 13.636, "c": 16.361, "beta": 116.82}, "sites": [["Cs", "4e", 0.0534, 0.0977, 0.1844], ["Cs", "4e", 0.1857, 0.5773, 0.96], ["Cs", "4e", 0.4382, 0.0423, 0.8103], ["Ta", "4e", 0.0936, 0.1943, 0.9036], ["Ta", "4e", 0.4477, 0.2049, 0.5779], ["As", "4e", 0.2683, 0.7004, 0.1928], ["S", "4e", 0.0242, 0.6351, 0.1254], ["S", "4e", 0.0592, 0.1402, 0.7677], ["S", "4e", 0.1506, 0.0534, 0.005], ["S", "4e", 0.1896, 0.2038, 0.5766], ["S", "4e", 0.1766, 0.6586, 0.6181], ["S", "4e", 0.2968, 0.1752, 0.41], ["S", "4e", 0.2989, 0.7106, 0.3375], ["S", "4e", 0.3419, 0.1106, 0.9951], ["S", "4e", 0.3689, 0.2278, 0.1897], ["S", "4e", 0.4721, 0.5527, 0.8762], ["S", "4e", 0.4858, 0.7375, 0.0492]], "relaxed_in": "r²SCAN+rVV10", "starting_structure": "a calculated one from the Materials Cloud three-dimensional crystals database, as copied in the data set Massive Atomic Diversity"}, "ground_state": {"method": "r²SCAN+rVV10", "program": "our DFT code", "energy_above_hull_meV_per_atom": 0, "magnetic_order": "none"}, "notes_on_the_results": {"notes": ["Part of Ta 5d lies far down, among the s bands, which pull its lower mark down to −10.3 eV, and can pull its centre too, which comes out at −3.37 eV, so neither is given as a value.", "Part of As 4p lies far down, among the s bands, which pull its lower mark down to −12.4 eV, and can pull its centre too, which comes out at −4.53 eV, so neither is given as a value.", "The highest energy at which Cs 5p holds most of the states is −7.45 eV, and the next band begins 1.70 eV above that."]}, "run_times": {"this_property": ["Our DFT code, r²SCAN+rVV10 single point with density of states (68 atoms, 3×3×3 k-mesh, 96-point k-mesh for the density of states): 9.0 min on 16 vCPUs (Intel Xeon)."]}}